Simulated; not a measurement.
{"formula": "GaSe2", "space_group": "P-1", "property": "relaxed structure and formation energy", "method": {"name": "r²SCAN+rVV10", "program": "dft", "known_error": "On layered crystals in our tests, it missed measured formation enthalpies by 0.08 eV per atom and volumes by 1.9% on average. Its competing phases and elements may have used any of our builds. Put on one zero, their energies agreed within 0.13 meV per atom in nine of ten, but about one magnetic run in fifty ended in another state."}, "notes": ["The hull is built from a list of measured and predicted phases of these elements, in the same method. Most of those were relaxed by a learned potential and then loosely by DFT, which in a few left the potential's cell as it was.", "A label such as Se1 counts that element's sites, in the structure's order.", "The formation energy is relative to α-Ga and trigonal Se."], "caution": "Some of these results are doubtful; see the notes after them.", "structure": {"cell": {"a": 3.851, "b": 5.271, "c": 7.83, "alpha": 100.43, "beta": 96.9, "gamma": 96.34}, "sites": [["Ga", "2i", 0.2134, 0.5027, 0.3329], ["Se", "2i", 0.1622, 0.6969, 0.0879], ["Se", "2i", 0.3184, 0.779, 0.6308]], "relaxed_in": "r²SCAN+rVV10", "before_relaxation": {"source": "a calculated one from the Alexandria database", "space_group": "P-1", "cell": {"a": 3.906, "b": 6.025, "c": 7.924, "alpha": 102.94, "beta": 95.74, "gamma": 101.26}, "sites": [["Ga", "2i", 0.2112, 0.4964, 0.3326], ["Se", "2i", 0.1771, 0.6776, 0.0981], ["Se", "2i", 0.3593, 0.7578, 0.6372]]}}, "values": {"formation_energy_eV_per_atom": -0.49, "energy_above_hull_meV_per_atom": 89, "cohesive_energy_eV_per_atom": 3.3, "band_gap_eV": 0.73, "gap_is_direct": false, "least_direct_gap_eV": 0.74, "density_g_per_cm3": 4.92, "volume_Å3_per_atom": 25.63, "magnetic_order": "none", "dimensions_of_bonding": 2, "is_polar": false, "nearest_neighbours_Å": {"Ga–Se": 2.33}, "neighbours": {"Ga": "4 Se (1 at 2.33, 1 at 2.47 and 2 at 2.48 Å) [GaSe₄ tetrahedron, angles 98 to 120°]", "Se1": "1 Ga at 2.33 Å and 1 Se at 2.40 Å (Ga–Se–Se 91°)", "Se2": "3 Ga (1 at 2.47 and 2 at 2.48 Å)"}, "shortest_distances_of_other_pairs_Å": {"Ga–Ga": 3.22}, "lowest_mixture_of_other_formulas": [{"formula": "Ga2Se3", "space_group": "Cc", "share_of_atoms": 0.833, "formation_energy_eV_per_atom": -0.694, "structure_is_from": "the Materials Project"}, {"formula": "Se", "share_of_atoms": 0.167}], "energy_above_that_mixture_meV_per_atom": 89}, "notes_on_the_results": {"notes": ["DFT reaches this structure both by itself and after a learned potential has taken the relaxation's first steps. No distortion of lower symmetry was looked for, except any that an order of spins or orbitals brings, so the crystal may be unstable against one.", "Through its 4 Se, Ga shares edges with 2 Ga, and corners with 2 Ga (Ga–Se–Ga 102°).", "The strongest bonds, judged by their lengths, form layers, and the shortest contact between those is Se–Se at 3.46 Å.", "Another structure of this formula, one from the Materials Project in space group I-43m, lies 159 meV per atom above the crystal.", "No moments survive from a start with parallel spins.", "The band gap is indirect, from a point near k = (0.09, 0.29, 0.02) to the zone-boundary point k = (0, 0.5, 0). At their nearest, the two edges' k-points lie 0.28 Å⁻¹ apart. The least direct gap lies at the zone-boundary point k = (0, 0.5, 0). Here k is in the reciprocal axes of the conventional cell.", "At its size, the gap in r²SCAN+rVV10 is typically 20 to 40% too narrow, by our tests, and can be under half the real one."]}, "run_times": {"relaxation_and_ground_state": ["The learned potential PET-MAD, first guess at the structure, which DFT may not use (6 atoms): 17 s on 4 vCPUs (AMD EPYC).", "r²SCAN+rVV10 single point, 2 runs (6 atoms, 72 k-points, spin-polarised): 9 to 18 s each on 4 vCPUs.", "r²SCAN+rVV10 relaxation, 4 runs (6 atoms): from 14 s (240 k-points, 2 steps) to 30 s (120 k-points, 9 steps) on 4 vCPUs, summing to 85 s.", "r²SCAN+rVV10 relaxation (6 atoms, 72 k-points, 7 steps): 6 s on 16 vCPUs (AMD EPYC).", "r²SCAN+rVV10 single point with band energies, 4 runs (6 atoms, 162 k-points): from 8 s (bands at 15 k-points) to 23 s (bands at 414 k-points) on 4 vCPUs, summing to 60 s.", "Together these used 14 vCPU-minutes."]}}